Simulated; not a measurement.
{"formula": "TlMgInBr6", "space_group": "P312", "property": "relaxed structure and formation energy", "method": {"name": "r²SCAN+rVV10", "program": "our DFT code"}, "notes": ["A learned potential took the relaxation's first steps, and DFT finished it. No distortion of lower symmetry was looked for, except any that an order of spins or orbitals brings, so the crystal may be unstable against one.", "The values with spin–orbit coupling rest on a further run, with no atom moved. All the others leave it out. In our tests on six compounds, our DFT code and VASP differed by 0.01 eV per atom on average in the coupling's effect on the formation energy.", "The hull is built from a list of measured and predicted phases of these elements, in the same method. Most of those were relaxed by a learned potential and then loosely by DFT, which in a few left the potential's cell as it was.", "Without spin–orbit coupling, which lowers free atoms of Tl, Pb, Bi and Po, the cohesive energy is too high.", "Our list of phases has no other structure of this formula, so none was compared.", "Without spin–orbit coupling, the gap in r²SCAN+rVV10 of a halide of Tl or Pb is typically about 10% too narrow.", "With spin–orbit coupling a gap in r²SCAN+rVV10 is usually too narrow, so it needn't be nearer the real one than the gap without."], "structure": {"cell": {"a": 6.919, "c": 7.099}, "sites": [["Tl", "1a", 0, 0, 0], ["Mg", "1d", "1/3", "2/3", 0.5], ["In", "1f", "2/3", "1/3", 0.5], ["Br", "6l", 0.0018, 0.3717, 0.7182]], "relaxed_in": "r²SCAN+rVV10", "before_relaxation": {"source": "a calculated one from the Alexandria database", "space_group": "P312", "cell": {"a": 7.032, "c": 7.358}, "sites": [["Tl", "1a", 0, 0, 0], ["Mg", "1d", "1/3", "2/3", 0.5], ["In", "1f", "2/3", "1/3", 0.5], ["Br", "6l", 0.0024, 0.372, 0.7118]]}}, "values": {"formation_energy_eV_per_atom": -1.209, "energy_above_hull_meV_per_atom": 30, "cohesive_energy_eV_per_atom": 2.95, "band_gap_eV": 2.72, "gap_is_direct": false, "least_direct_gap_eV": 2.77, "density_g_per_cm3": 4.64, "volume_Å3_per_atom": 32.7, "magnetic_order": "none", "formation_energy_with_spin_orbit_eV_per_atom": -1.186, "band_gap_with_spin_orbit_eV": 2.6, "least_direct_gap_with_spin_orbit_eV": 2.66, "dimensions_of_bonding": 3, "is_polar": false, "nearest_neighbours_Å": {"Mg–Br": 2.67, "In–Br": 2.69, "Tl–Br": 3.25}, "neighbours": {"Tl": "6 Br at 3.25 Å [TlBr₆ octahedron, angles 86 to 94°]", "Mg": "6 Br at 2.67 Å [MgBr₆ octahedron, angles 84 to 97°]", "In": "6 Br at 2.69 Å [InBr₆ octahedron, angles 83 to 97°]", "Br": "1 Mg at 2.67 Å, 1 In at 2.69 Å and 1 Tl at 3.25 Å"}, "shortest_distances_of_other_pairs_Å": {"Mg–In": 3.99}, "lowest_mixture_of_other_formulas": [{"formula": "TlMgBr3", "space_group": "Pnma", "share_of_atoms": 0.556, "formation_energy_eV_per_atom": -1.424, "structure_is_by_analogy": true}, {"formula": "InBr3", "space_group": "C2/m", "share_of_atoms": 0.444, "formation_energy_eV_per_atom": -1.007, "structure_is_from": "the Materials Project"}], "energy_above_that_mixture_meV_per_atom": 30}, "notes_on_the_results": {"notes": ["Through its 6 Br, Tl shares corners with 6 Mg and 6 In. Through its 6 Br, Mg shares edges with 3 In, and corners with 6 Tl. Through its 6 Br, In shares edges with 3 Mg, and corners with 6 Tl.", "The formation energy is relative to hcp Tl, hcp Mg, fcc In and solid Br₂.", "No moments survive from a start with parallel spins.", "The band gap is indirect, from a point near k = (0.67, −0.33, 0.17) to a point near k = (0.67, −0.33, 0.33). At their nearest, the two edges' k-points lie 0.14 Å⁻¹ apart. The least direct gap lies at a point near k = (0.67, −0.33, 0.22). Here k is in the reciprocal axes of the conventional cell."], "on_the_method": {"known_error": "On compounds with a large volume per atom in our tests, it missed measured formation enthalpies by 0.06 eV per atom and volumes by 1.7% on average. Its competing phases and elements may have used any of our builds. Put on one zero, their energies agreed within 0.13 meV per atom in nine of ten, but about one magnetic run in fifty ended in another state."}}, "run_times": {"relaxation_and_ground_state": ["The learned potential PET-MAD, first guess at the structure, which DFT may not use (9 atoms): 11 s on 4 vCPUs (AMD EPYC).", "Our DFT code, r²SCAN+rVV10 single point, 2 runs (9 atoms): 8 s (3×3×3 k-mesh) and 16 s (48 k-points, spin-polarised) on 4 vCPUs (Intel Xeon).", "Our DFT code, r²SCAN+rVV10 relaxation (9 atoms, 48 k-points, 7 steps): 23 s on 4 vCPUs (Intel Xeon).", "Our DFT code, r²SCAN+rVV10 relaxation (9 atoms, 150 k-points, 2 steps): 14 s on 16 vCPUs (Intel Xeon).", "Our DFT code, r²SCAN+rVV10 single point with band energies, 2 runs (9 atoms, 4×4×4 k-mesh): 17 s (bands at 13 k-points) and 20 s (bands at 36 k-points) on 4 vCPUs (Intel Xeon).", "Our DFT code, r²SCAN+rVV10+SOC single point with band energies, 2 runs (9 atoms, 3×3×3 k-mesh): 5 s (bands at 11 k-points) and 12 s (with a search for the band edges over many further k-points) on 16 vCPUs.", "Together these used 15 vCPU-minutes."]}}